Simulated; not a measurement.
{"formula": "ZrSe2S", "space_group": "P2_1/m", "property": "phonon spectrum", "method": {"name": "harmonic phonons by finite displacements in r²SCAN+rVV10", "program": "The DFT code for the forces and phonopy 4.13 for the interpolation, with our own scripts for the force constants and sums", "known_error": "In our tests of r²SCAN on insulators without moments, the highest optical frequency at Γ, without any longitudinal shift, was typically 1.3% from the measured one (91 crystals) and the entropy at 298 K 1.2% (62), with nine in ten within about 6 and 4%, but one soft polar mode was 30% too low."}, "notes": ["The force constants are from frozen waves at 8 distinct wavevectors, on a superlattice that is at least 7 Å across.", "The LO–TO splitting is from Born charges and ε∞ found by perturbation theory with r²SCAN.", "The optical frequencies at Γ are without the shift of the longitudinal modes.", "The sums over the modes are given whether or not the crystal survives to each temperature, and leave out anharmonicity and thermal expansion.", "An instability between the calculated wavevectors could be missed, as could a weak one to a uniform strain.", "The Debye temperature is that of a Debye spectrum with the same mean frequency, and can lie far from the usual one, which rests on the sound waves.", "The dispersion's lines are in the reciprocal axes of the conventional cell, and run from Γ up to the wave that doubles the primitive cell. A point with * is interpolated, which is least sure for the lowest branches, and can make a real mode imaginary. At ζ = 0 the longitudinal modes have their shift for that direction. On a superlattice under 10 Å across, a low mode with * can be off by half or more, as one was in our test of HfVGe. Here the interpolation may well make the lowest modes too soft.", "Wavevectors q are in the reciprocal axes of the conventional cell."], "caution": "Some of these results are doubtful; see the notes after them.", "values": {"has_imaginary_modes": false, "highest_frequency_cm-1": 356, "optical_frequencies_at_gamma_cm-1": [44, 45, 47, 51, 70, 74, 112, 160, 167, 179, 199, 200, 216, 238, 240, 241, 280, 294, 301, 308, 341], "highest_longitudinal_frequency_at_gamma_cm-1": 356, "frequencies_at_zone_boundary_cm-1": {"q = (0, 0, 1/2)": [17, 24, 39, 42, 44, 47, 52, 69, 69, 101, 161, 167, 179, 199, 203, 216, 238, 240, 241, 280, 295, 301, 308, 356], "q = (0, 1/2, 0)": [35, 35, 94, 94, 96, 96, 121, 121, 130, 130, 170, 170, 187, 187, 217, 217, 253, 253, 283, 283, 292, 292, 313, 313], "q = (0, 1/2, 1/2)": [35, 35, 94, 94, 99, 99, 118, 118, 130, 130, 170, 170, 187, 187, 217, 217, 253, 253, 283, 283, 292, 292, 314, 314], "q = (1/2, 0, 0)": [47, 51, 60, 72, 81, 83, 89, 96, 110, 112, 173, 174, 198, 202, 207, 214, 233, 233, 268, 269, 308, 309, 325, 330], "q = (1/2, 0, 1/2)": [48, 50, 64, 66, 80, 83, 92, 95, 110, 113, 173, 174, 199, 201, 206, 214, 233, 233, 268, 269, 308, 309, 325, 331], "q = (1/2, 1/2, 0)": [94, 94, 107, 107, 109, 109, 114, 114, 152, 152, 181, 181, 190, 190, 226, 226, 229, 229, 298, 298, 303, 303, 316, 316], "q = (1/2, 1/2, 1/2)": [95, 95, 105, 105, 107, 107, 117, 117, 152, 152, 181, 181, 191, 191, 225, 225, 229, 229, 298, 298, 303, 303, 316, 316]}, "dispersion_cm-1": {"(ζ, 0, 0)": {"ζ = 0": [0, 0, 0, 44, 45, 47, 53, 70, 74, 112, 160, 170, 179, 199, 200, 216, 238, 240, 260, 280, 295, 301, 308, 341], "ζ = 1/8*": [8, 13, 38, 47, 55, 56, 60, 75, 76, 109, 161, 174, 179, 197, 206, 214, 237, 240, 262, 278, 297, 302, 310, 340], "ζ = 1/4*": [24, 31, 51, 68, 69, 72, 78, 78, 90, 106, 164, 178, 184, 197, 209, 214, 235, 237, 266, 273, 303, 304, 315, 336], "ζ = 3/8*": [39, 49, 53, 77, 77, 81, 85, 91, 104, 108, 169, 177, 195, 200, 205, 217, 233, 235, 268, 270, 307, 308, 322, 332], "ζ = 1/2": [47, 51, 60, 72, 81, 83, 89, 96, 110, 112, 173, 174, 198, 202, 207, 214, 233, 233, 268, 269, 308, 309, 325, 330]}, "(0, ζ, 0)": {"ζ = 0": [0, 0, 0, 44, 45, 47, 51, 70, 74, 112, 167, 169, 179, 199, 200, 216, 240, 241, 280, 294, 299, 301, 308, 341], "ζ = 1/8": [24, 25, 41, 43, 53, 58, 77, 89, 90, 106, 168, 175, 188, 194, 195, 213, 239, 255, 278, 291, 294, 303, 311, 333], "ζ = 1/4*": [38, 39, 50, 57, 64, 100, 106, 112, 112, 113, 172, 184, 184, 187, 206, 209, 238, 264, 273, 288, 294, 298, 315, 321], "ζ = 3/8*": [36, 37, 78, 84, 85, 96, 117, 125, 128, 131, 171, 175, 184, 186, 210, 218, 243, 264, 277, 283, 294, 294, 311, 316], "ζ = 1/2": [35, 35, 94, 94, 96, 96, 121, 121, 130, 130, 170, 170, 187, 187, 217, 217, 253, 253, 283, 283, 292, 292, 313, 313]}, "(0, 0, ζ)": {"ζ = 0": [0, 0, 0, 44, 45, 47, 51, 70, 74, 112, 160, 167, 179, 199, 202, 216, 238, 240, 241, 280, 295, 301, 308, 356], "ζ = 1/8*": [6, 9, 14, 44, 45, 47, 51, 70, 73, 110, 160, 167, 179, 199, 202, 216, 238, 240, 241, 280, 295, 301, 308, 356], "ζ = 1/4*": [11, 16, 27, 43, 45, 47, 51, 70, 71, 107, 161, 167, 179, 199, 203, 216, 238, 240, 241, 280, 295, 301, 308, 356], "ζ = 3/8*": [15, 22, 36, 42, 45, 47, 52, 69, 70, 103, 161, 167, 179, 199, 203, 216, 238, 240, 241, 280, 295, 301, 308, 356], "ζ = 1/2": [17, 24, 39, 42, 44, 47, 52, 69, 69, 101, 161, 167, 179, 199, 203, 216, 238, 240, 241, 280, 295, 301, 308, 356]}}, "density_of_states": {"bin_width_cm-1": 20, "percent_of_modes": [0, 2, 6, 8, 12, 9, 4, 2, 6, 11, 7, 6, 3, 4, 8, 11, 2, 0]}, "mean_frequency_cm-1": 180, "mean_frequency_by_element_cm-1": {"Zr": 180, "Se": 142, "S": 259}, "debye_temperature_of_the_mean_frequency_K": 346, "widest_gap_cm-1": 8, "branch_groups": [{"branches": 10, "range_cm-1": [0, 152], "kinetic_energy_percent": {"Se": 81, "Zr": 17}}, {"branches": 14, "range_cm-1": [160, 356], "kinetic_energy_percent": {"S": 41, "Zr": 31, "Se": 28}}], "zero_point_energy_meV_per_atom": 33.6, "vibrational_free_energy_meV_per_atom": {"50 K": 33, "100 K": 29, "200 K": 10, "298 K": -20, "600 K": -153, "1000 K": -388}, "vibrational_entropy_J_per_K_mol_atoms": {"50 K": 4.1, "100 K": 11.6, "200 K": 24.3, "298 K": 33.2, "600 K": 50.0, "1000 K": 62.6}, "isochoric_heat_capacity_J_per_K_mol_atoms": {"50 K": 7.2, "100 K": 14.8, "200 K": 21.2, "298 K": 23.1, "600 K": 24.5, "1000 K": 24.8}, "isochoric_specific_heat_at_298_K_J_per_g_K": 0.329, "mean_on_site_force_constant_N_per_m": {"Zr": 202, "Se": 126, "S": 132}, "rms_displacement_along_one_axis_at_298_K_Å": null, "rms_displacement_along_one_axis_at_0_K_Å": null, "rms_displacement_by_axis_at_298_K_Å": null}, "structure": {"cell": {"a": 5.288, "b": 3.709, "c": 9.36, "beta": 97.61}, "sites": [["Zr", "2e", 0.2167, 0.25, 0.3536], ["Se", "2e", 0.0512, 0.25, 0.8226], ["Se", "2e", 0.6108, 0.25, 0.8305], ["S", "2e", 0.7375, 0.25, 0.4497]], "relaxed_in": "r²SCAN+rVV10", "starting_structure": "a calculated one from the Open Quantum Materials Database"}, "ground_state": {"method": "r²SCAN+rVV10", "program": "dft", "energy_above_hull_meV_per_atom": 0, "magnetic_order": "none"}, "notes_on_the_results": {"notes": ["No mode is imaginary at the wavevectors that were calculated. Between them the interpolation dips to 13i cm⁻¹ in a few modes, which is probably its own error. Calculated directly at q = (0, 1/8, 0), where it gave 5i, the lowest mode is 24 cm⁻¹.", "The zone's boundary is listed only where a wave doubles the cell. The softest mode there has 54% of its kinetic energy on Se, 34% on Zr and 12% on S, and moves the atoms mostly along a.", "The displacements are unsettled and may be far off, and the sums at 50 to 200 K are less sure than the rest, since they rest on the longest waves, which the interpolation makes too soft.", "The remaining notes are on the crystal's structure and ground state.", "At its size, the gap in r²SCAN+rVV10 is typically 20 to 40% too narrow, by our tests, and can be under half the real one."]}, "run_times": {"this_property": ["r²SCAN+rVV10 single point, 18 runs (8 atoms, 144 k-points): 15 to 28 s each on 4 vCPUs (AMD EPYC), summing to 6.9 min.", "r²SCAN+rVV10 single point, 55 runs: from 9 s (16 atoms, 72 k-points) to 66 s (64 atoms, 18 k-points) on 16 vCPUs (AMD EPYC), summing to 20 min.", "r²SCAN DFPT permittivity and Born charges with their ground state (8 atoms, 126 k-points, 840-point k-mesh for the density and further k-points of its own for the field's response): 2.1 min on 16 vCPUs (AMD EPYC).", "phonopy, phonon spectrum and thermal properties from given force constants (8 atoms): 3 s on 4 vCPUs (AMD EPYC).", "phonopy, phonon density of states from given force constants (8 atoms): 2 s on 4 vCPUs (AMD EPYC).", "phonopy, phonon dispersion from given force constants (8 atoms): 2 s on 4 vCPUs (AMD EPYC).", "Together these used 6.3 vCPU-hours."]}}